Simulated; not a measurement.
{"formula": "CaCuAl4", "space_group": "Cmcm", "property": "relaxed structure and formation energy", "method": {"name": "r²SCAN", "program": "dft", "known_error": "On alloys and other crystals with few anions or none in our tests, it missed measured formation enthalpies by 0.05 eV per atom and volumes by 1.5% on average. Its competing phases and elements may have used any of our builds. Put on one zero, their energies agreed within 0.13 meV per atom in nine of ten, but about one magnetic run in fifty ended in another state."}, "notes": ["A learned potential took the relaxation's first steps, and DFT finished it. No distortion of lower symmetry was looked for, except any that an order of spins or orbitals brings, so the crystal may be unstable against one.", "The hull is built from a list of measured and predicted phases of these elements, in the same method. Most of those were relaxed by a learned potential and then loosely by DFT, which in a few left the potential's cell as it was.", "In our tests the cohesive energies of 22 transition metals missed by 0.4 eV per atom on average, and a compound carries its elements' errors in proportion.", "The states at the Fermi level are averaged over about 0.1 eV.", "A label such as Al1 counts that element's sites, in the structure's order.", "The formation energy is relative to fcc Ca, fcc Cu and fcc Al.", "Our list of phases has no other structure of this formula, so none was compared."], "values": {"formation_energy_eV_per_atom": -0.282, "energy_above_hull_meV_per_atom": 24, "cohesive_energy_eV_per_atom": 3.67, "band_gap_eV": 0.0, "states_at_fermi_level_per_eV_per_atom": 0.24, "unenhanced_sommerfeld_coefficient_mJ_per_K2_per_mol_of_atoms": 0.58, "density_g_per_cm3": 3.28, "volume_Å3_per_atom": 17.87, "magnetic_order": "none", "dimensions_of_bonding": 3, "is_polar": false, "nearest_neighbours_Å": {"Cu–Al": 2.4, "Al–Al": 2.64, "Ca–Al": 2.98}, "neighbours": {"Ca": "13 Al at 2.98 to 3.47 Å and 2 Cu at 3.10 Å", "Cu": "7 Al (1 at 2.40, 2 at 2.47 and 4 at 2.53 Å) and 2 Ca at 3.10 Å", "Al1": "6 Al (2 at 2.88 and 4 at 2.89 Å) and 4 Ca at 3.24 Å", "Al2": "1 Cu at 2.40 Å, 8 Al (4 at 2.89 and 4 at 2.98 Å) and 3 Ca (1 at 2.98 and 2 at 3.47 Å) [distorted cuboctahedron]", "Al3": "3 Cu (1 at 2.47 and 2 at 2.53 Å), 6 Al at 2.64 to 2.98 Å and 3 Ca (2 at 3.08 and 1 at 3.29 Å)"}, "lowest_mixture_of_other_formulas": [{"formula": "CaCu2Al5", "space_group": "Immm", "share_of_atoms": 0.667, "formation_energy_eV_per_atom": -0.323, "structure_is_from": "Alexandria"}, {"formula": "CaAl2", "space_group": "Fd-3m", "share_of_atoms": 0.25, "formation_energy_eV_per_atom": -0.363, "structure_is_from": "the Materials Project"}, {"formula": "Al", "share_of_atoms": 0.083}], "energy_above_that_mixture_meV_per_atom": 24}, "structure": {"cell": {"a": 4.09, "b": 15.437, "c": 6.793}, "sites": [["Ca", "4c", 0, 0.3801, 0.25], ["Cu", "4c", 0, 0.7289, 0.25], ["Al", "4a", 0, 0, 0], ["Al", "4c", 0, 0.5734, 0.25], ["Al", "8f", 0, 0.1849, 0.0557]], "relaxed_in": "r²SCAN", "before_relaxation": {"source": "a calculated one from the Alexandria database", "space_group": "Cmcm", "cell": {"a": 4.126, "b": 15.518, "c": 6.828}, "sites": [["Ca", "4c", 0, 0.3797, 0.25], ["Cu", "4c", 0, 0.7283, 0.25], ["Al", "4a", 0, 0, 0], ["Al", "4c", 0, 0.5722, 0.25], ["Al", "8f", 0, 0.1838, 0.055]]}}, "notes_on_the_results": {"notes": ["The relaxed crystal is itself among the listed phases, one from Alexandria.", "No moments survive from a start with parallel spins."]}, "run_times": {"relaxation_and_ground_state": ["The learned potential PET-MAD, first guess at the structure, which DFT may not use (12 atoms): 17 s on 4 vCPUs (AMD EPYC).", "r²SCAN single point, 3 runs (12 atoms): from 11 s (160 k-points, light settings) to 18 s (160 k-points, spin-polarised, light settings) on 4 vCPUs (AMD EPYC), summing to 43 s.", "r²SCAN single point (12 atoms, 480 k-points): 9 s on 16 vCPUs (AMD EPYC).", "r²SCAN relaxation (12 atoms, 200 k-points, 5 steps): 9 s on 16 vCPUs (AMD EPYC).", "r²SCAN single point with band energies (12 atoms, 240 k-points, bands at 217 k-points): 9 s on 16 vCPUs (AMD EPYC).", "Together these used 11 vCPU-minutes."]}}